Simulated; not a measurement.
{"material": "amorphous Al oxynitride with 47% N", "nominal_atomic_percent": {"Al": 45.16, "N": 25.78, "O": 29.07}, "how_its_cells_were_made": "The learned potential PET-MAD-S 1.6 cooled 6 melts of about 103 atoms (starting temperature 3400 to 4100 K) at 76 to 90 K/ps, with its pressure corrected to DFT's, to 45% of their starting temperature, and then to 300 K in a few ps. VASP, in r²SCAN+rVV10 without spin, then relaxed each glass's atoms and volume at 0 K. Springs kept the hot anions from pairing. So fast a quench leaves more disorder than a real glass has, and the composition may really crystallise or unmix.", "cell": "Number 2 of 6. One cell's values scatter about the glass's.", "atoms_in_the_cell": {"Al": 47, "N": 27, "O": 30}, "structure": {"method": "A learned potential's quench, last relaxed in r²SCAN+rVV10 by our DFT code.", "cubic_cell_side_angstrom": 10.439, "positions_angstrom": {"Al": [[5.33, 6.67, 6.35], [6.25, 4.85, 2.79], [0.42, 0.93, 6.62], [7.21, 9.86, 9.27], [7.98, 3.35, 4.83], [10.42, 10.4, 9.41], [1.62, 2.02, 9.0], [2.88, 9.46, 7.63], [2.37, 4.88, 10.25], [3.4, 2.51, 7.23], [2.66, 9.81, 0.42], [9.12, 3.45, 1.69], [2.46, 0.83, 5.18], [8.73, 4.87, 9.98], [5.3, 1.86, 4.97], [4.74, 1.5, 9.95], [1.29, 2.03, 1.17], [0.91, 4.89, 7.64], [8.63, 9.76, 1.52], [7.12, 1.97, 0.33], [6.62, 8.02, 3.81], [3.96, 5.38, 8.11], [0.25, 5.58, 4.46], [1.27, 8.88, 3.08], [4.33, 4.15, 4.97], [1.59, 7.58, 9.15], [5.69, 4.51, 10.35], [7.88, 0.86, 6.39], [6.5, 3.86, 7.01], [4.35, 2.75, 2.23], [3.96, 8.56, 4.07], [2.49, 6.63, 5.75], [7.08, 1.74, 2.98], [8.73, 8.73, 6.62], [7.01, 7.3, 0.82], [9.1, 2.79, 8.46], [7.87, 6.14, 5.19], [7.15, 6.38, 8.27], [9.95, 1.02, 3.69], [0.42, 6.35, 1.52], [9.41, 7.93, 9.41], [9.22, 8.17, 3.46], [2.87, 5.51, 2.96], [1.36, 2.88, 3.63], [5.83, 9.52, 6.53], [4.74, 8.33, 9.13], [5.69, 9.83, 1.4]], "N": [[0.26, 7.1, 3.24], [6.1, 8.7, 10.37], [0.8, 1.6, 4.87], [7.59, 3.51, 2.78], [7.41, 9.73, 7.45], [2.2, 0.55, 6.97], [6.91, 5.66, 6.6], [3.62, 2.33, 5.38], [10.35, 1.47, 8.32], [8.01, 2.66, 6.93], [2.07, 5.85, 8.69], [3.88, 5.52, 6.14], [10.4, 2.35, 2.4], [8.56, 2.99, 10.35], [5.37, 8.23, 5.3], [1.63, 4.59, 3.9], [5.43, 2.82, 0.65], [4.42, 4.44, 3.06], [10.01, 9.79, 2.91], [1.37, 0.63, 0.0], [5.28, 6.84, 8.24], [7.25, 0.57, 1.61], [8.88, 9.61, 10.12], [8.3, 7.92, 5.01], [6.13, 3.47, 5.18], [7.81, 8.19, 2.23], [2.96, 8.72, 9.41]], "O": [[9.65, 5.08, 1.14], [2.63, 2.26, 2.36], [4.08, 4.92, 9.9], [0.3, 7.24, 10.42], [8.15, 6.67, 10.01], [1.84, 3.35, 7.61], [4.82, 3.65, 7.7], [9.49, 10.32, 6.12], [6.4, 1.01, 9.43], [2.29, 8.78, 1.74], [8.29, 1.53, 4.36], [9.79, 4.53, 8.5], [1.59, 3.29, 10.36], [9.07, 4.85, 4.79], [5.32, 1.59, 3.23], [2.1, 5.72, 1.35], [6.99, 4.71, 9.1], [2.61, 9.76, 4.19], [4.67, 9.66, 7.81], [6.26, 5.69, 1.16], [2.56, 8.1, 6.61], [6.67, 6.2, 3.83], [3.0, 7.05, 3.97], [3.44, 1.81, 8.9], [0.84, 5.91, 6.13], [5.23, 8.85, 2.82], [4.25, 0.25, 0.71], [0.37, 8.83, 8.51], [6.2, 0.56, 5.62], [8.7, 7.41, 7.83]]}}, "density": {"method": "The volume that VASP's r²SCAN+rVV10 gave after the learned potential's quench.", "known_error": "It was 4% from the measured density (root mean square) in 45 oxide glasses and dense films.", "g_per_cm3": 3.1}, "thermal_conductivity": {"method": "Calculated by the harmonic theory of Allen and Feldman, in r²SCAN+rVV10 without spin, by our plane-wave PAW DFT code. That relaxed the cell's atoms again at its volume, to 0.003 eV/Å, and found its force constants by perturbation theory, at 500 eV and Γ. They were interpolated to 4×4×4 wavevectors, with the long-ranged forces of the Born charges. A mode's diffusivity sums its couplings to the others by the heat flux, and we gave that sum's delta function a Gaussian's standard deviation of 1.6 meV, which is four spacings of the lower half of the modes. The modes have Bose–Einstein statistics, and the structure is frozen at every temperature. Anharmonicity, the long free paths of sound waves, any electrons' heat and a film's interfaces are left out.", "known_error": "It usually reads low, and it failed its check on films. For about 55 bulk oxide glasses at room temperature, it gave a median 0.8 of the measured value, and 0.65 to 1.1 for eight in ten. About a quarter of those were measured as diffusivities, which we multiplied by our own heat capacities. For 19 oxide and nitride films the median was 0.8 too, but that range was 0.5 to 1.6, and it predicted the changes between one laboratory's films no better than assuming none. In–Zn and In–Ga–Zn oxides read 0.45 to 0.75, and no oxide of Hf or Zr could be checked. Other temperatures are nearly unchecked, and the cold values can be much lower still, as Si₃N₄'s was at 100 K.", "cautions": ["Some of these results are doubtful; see the notes after them."], "at_300_k_w_per_m_k": 1.58, "along_x_y_and_z_at_300_k_w_per_m_k": [1.67, 1.52, 1.54], "by_temperature_w_per_m_k": {"100 K": 0.572, "150 K": 0.936, "200 K": 1.22, "250 K": 1.43, "300 K": 1.58, "400 K": 1.77, "500 K": 1.88, "600 K": 1.95}, "notes_on_the_results": {"cautions": ["In this cell, halving or doubling the Gaussian changes the value at 100 K by 16%."]}}, "dielectric_response": {"method": "Perturbation theory in r²SCAN+rVV10 by our DFT code, on a shifted 2×2×2 mesh, with the ions' part from the harmonic modes at Γ. One soft mode can dominate that part in a cell.", "known_error": "These weren't themselves checked against measurements. In 356 oxide cells both constants were a median 2% above those of a method in VASP, whose static constant erred by about 25% against measured oxides. That one was 1.6 to 1.8 times too high for five of nine films with much La or Zr, and only 0.4 to 0.6 of the four highest measured constants, those of Nb₂O₅, SrTa₂O₆, LaLuO₃ and a bismuth borate.", "electronic_dielectric_constant": 3.49, "static_dielectric_constant": 9.09, "mean_born_charges_e": {"Al": 2.65, "N": -2.35, "O": -2.04}}, "run_times": ["r²SCAN+rVV10 relaxation, perturbation theory with a field and Allen–Feldman sums in our DFT code (104 atoms): 392 s on 16 vCPUs (AMD EPYC)."]}